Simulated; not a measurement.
{"material": "amorphous As₄₇Te₅₃", "family": "selector and phase-change alloys", "design": {"base": "Te", "second": "As", "second_percent": 47, "third": null, "third_percent": 0, "fourth": null, "fourth_percent": 0}, "nominal_atomic_percent": {"As": 47.0, "Te": 53.0}, "method": "One cell of this glass. A learned potential (a NEP) made a melt of about 100 atoms at 1400 K. The DFT code then cooled it on r²SCAN+rVV10's own forces, from 1200 to 300 K at 14 K/ps under 0.3 GPa, at Γ, with large-core PAW datasets, a cutoff of 300 eV, a smearing of 0.15 eV, steps of 12 fs and a loose convergence of the electrons. It then relaxed the atoms and the volume at 0 K, with its usual datasets. One cell's values scatter about the glass's. The load was chosen to bring six trial glasses near their measured densities when a learned potential cooled them. So fast a quench leaves more disorder than a real glass has, and the composition may really crystallise or unmix. The DFT code calculated the cells in r²SCAN+rVV10 at Γ, without spin. A cell counts as relaxed if no force is over 0.15 eV/Å. A learned potential proposes how the ions follow a strain or a field, and directions in which it slides are pinned. That can leave one cell's modulus a fifth too high. The moduli are Voigt's averages, an upper bound. Neighbours are counted within 0.4 Å of the sum of their covalent radii but not across four-membered rings, and their means are over the atoms. The mean bond length averages each kind of bond's median. The formation energy is from the elements' crystals, in the same build and at the same cutoff but on their own k-meshes, with no correction. The electrons' responses are plain r²SCAN's. ε∞ and the Born charges are by perturbation theory, on a shifted 2×2×2 mesh. The spectrum is the DFT code's, of independent electrons on a 2×2×2 mesh, with the empty bands raised by HSE06's shift. Tauc's line is fitted where α is 100,000 to 400,000 per cm. The index is at 1550 nm, from that spectrum alone. The index leaves out the defects' absorption, below the Tauc gap or under 0.25 eV in r²SCAN. From that cut up to the foot of the range of Tauc's fit, or to 0.2 eV above the cut if that is higher, ε₂ is capped by a curve of Tauc's form, (1 − cut/E)², which is scaled to meet the spectrum there, so that ε₂ falls to zero with no step. That shape is a choice. The cut, and the share of ε₂ that the cap keeps, are the whole glass's. A nearly gapless cell's index can be a fifth from the others'. In plain r²SCAN this cell's gap is 0.86 eV at Γ, but 0.78 eV on the spectrum's mesh, so a gap at Γ overstates its band gap.", "check_against_measurements": "None of these values has been checked against measurements.", "atoms_in_the_cell": {"As": 48, "Te": 54}, "density_g_per_cm3": 5.179, "youngs_modulus_gpa": null, "mean_coordination": 2.529, "mean_bond_length_angstrom": 2.626, "formation_energy_ev_per_atom": 0.124, "static_dielectric_constant": 18.988, "refractive_index": 3.835, "tauc_gap_ev": 0.959, "bulk_modulus_gpa": null, "shear_modulus_gpa": null, "electronic_dielectric_constant": 13.604, "hse06_gap_between_levels_at_gamma_ev": 1.2, "failures": [], "structure_relaxed_by_dft": {"cubic_cell_side_angstrom": 14.981, "positions_angstrom": {"As": [[1.601, 5.196, 5.131], [13.319, 2.534, 1.127], [6.467, 4.566, 5.75], [10.904, 14.809, 1.405], [14.46, 8.689, 3.775], [3.817, 1.999, 4.544], [2.418, 7.161, 1.696], [7.858, 13.236, 12.6], [5.417, 0.76, 9.806], [6.23, 9.706, 8.0], [8.673, 4.325, 4.594], [11.365, 4.522, 13.879], [5.764, 14.057, 7.996], [13.913, 3.631, 10.528], [10.192, 13.892, 6.373], [7.573, 7.771, 5.392], [6.925, 2.595, 7.17], [8.419, 12.656, 14.933], [7.687, 1.846, 10.209], [14.808, 2.293, 12.416], [9.474, 9.352, 5.125], [11.78, 11.387, 14.163], [1.93, 0.551, 1.752], [6.914, 11.356, 4.38], [7.52, 13.045, 9.416], [0.36, 10.717, 7.571], [5.748, 9.451, 5.544], [10.759, 1.364, 6.385], [13.588, 11.447, 0.846], [3.295, 9.992, 11.623], [4.245, 0.464, 2.633], [12.692, 1.676, 4.863], [11.478, 2.08, 14.515], [5.422, 3.679, 3.69], [10.63, 13.539, 14.258], [6.333, 9.764, 13.69], [13.7, 3.131, 6.648], [10.956, 9.729, 10.316], [3.695, 13.345, 3.883], [9.217, 7.1, 9.073], [12.607, 8.126, 11.313], [7.981, 5.723, 2.631], [0.507, 5.534, 11.021], [2.245, 13.99, 7.945], [7.553, 2.422, 3.42], [7.084, 7.378, 7.808], [13.328, 10.366, 10.567], [5.733, 6.001, 13.347]], "Te": [[2.844, 11.535, 7.226], [6.92, 7.589, 0.126], [1.62, 12.925, 2.316], [2.413, 4.29, 14.487], [2.938, 10.404, 14.164], [9.732, 4.724, 8.005], [6.631, 4.328, 10.27], [3.052, 7.529, 8.8], [6.801, 0.277, 5.88], [8.367, 9.811, 2.774], [14.206, 8.924, 0.225], [5.231, 13.151, 13.191], [11.966, 8.04, 13.844], [14.347, 12.93, 4.965], [2.277, 0.432, 14.183], [0.8, 9.063, 9.621], [2.689, 7.478, 14.096], [1.387, 5.334, 8.564], [14.933, 8.444, 6.342], [0.225, 13.687, 9.651], [12.423, 12.622, 7.019], [8.083, 5.397, 12.379], [8.614, 10.544, 12.678], [11.159, 8.512, 7.982], [1.764, 3.254, 3.361], [10.224, 6.985, 1.982], [8.284, 0.015, 1.331], [12.312, 10.963, 3.136], [4.526, 2.611, 8.196], [14.526, 6.075, 3.661], [13.587, 12.169, 12.412], [5.6, 8.553, 11.512], [8.001, 1.298, 12.775], [8.22, 3.507, 1.096], [11.715, 3.318, 3.081], [8.438, 11.081, 8.008], [4.035, 12.402, 10.812], [3.478, 7.007, 5.074], [5.201, 3.856, 0.111], [1.043, 0.04, 5.875], [13.714, 4.903, 14.952], [12.398, 5.324, 7.331], [1.72, 9.543, 2.591], [4.859, 7.145, 2.601], [5.208, 11.75, 2.441], [2.655, 4.166, 11.727], [12.667, 1.32, 8.187], [11.08, 7.315, 4.537], [11.596, 4.588, 11.307], [1.434, 1.051, 10.706], [12.729, 0.693, 12.691], [9.783, 14.272, 9.066], [10.387, 13.018, 3.286], [5.177, 1.103, 13.7]]}}, "notes_on_the_results": {"why_null": "Values of youngs_modulus_gpa, bulk_modulus_gpa and shear_modulus_gpa that aren't known to be sound are left out."}, "run_times": ["melt and quench on a learned NEP in LAMMPS, and an anneal on PET-MAD-S 1.6, of which only 4 hot melts are used here, 6 runs (98 to 102 atoms): 1,004 to 1,055 s each on 4 vCPUs (AMD EPYC).", "r²SCAN+rVV10 dynamics in the DFT code, for one of a quench's four stages, 16 runs (98 to 102 atoms): 143 to 299 s each on one H100.", "r²SCAN+rVV10 relaxation, 4 runs (98 to 102 atoms): 186 to 435 s each on 8 vCPUs (Intel Xeon).", "r²SCAN optical spectrum and HSE06 levels in the DFT code, 4 runs (98 to 102 atoms): 145 to 288 s each on 16 vCPUs (AMD EPYC, Intel Xeon).", "r²SCAN+rVV10 elastic constants in the DFT code, with the ions' moves proposed by the learned potential PET-MAD-S 1.6, 4 runs (98 to 102 atoms): 297 to 461 s each on 16 vCPUs (AMD EPYC, Intel Xeon).", "r²SCAN response to a field in the DFT code, 4 runs (98 to 102 atoms): 21 to 29 s each on one H100.", "r²SCAN+rVV10 force constants in the DFT code, along moves proposed by the learned potential PET-MAD-S 1.6, 4 runs (98 to 102 atoms): 168 to 292 s each on 16 vCPUs (AMD EPYC, Intel Xeon)."]}